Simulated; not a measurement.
{"formula": "Y4Ga2O9", "space_group": "P2_1/c", "property": "electric field gradients and quadrupole couplings", "method": {"name": "r²SCAN", "program": "dft", "known_error": "In our tests on 74 crystals, 83 quadrupole couplings of various elements lay typically 10% from the measured ones, and within 25% four times in five, though small ones can be far off."}, "notes": ["The gradients are for atoms at rest. Vzz is the tensor's principal value of largest size. A coupling is the size of eQVzz/h, for the isotope's tabulated quadrupole moment Q (Stone, IAEA, INDC(NDS)-0833, 2021). A site's number counts its element's sites in the structure's order.", "The remaining notes are on the crystal's structure and ground state.", "The gap in r²SCAN is typically 20 to 30% too narrow, by our tests."], "caution": "Some of these results are doubtful; see the notes after them.", "values": {"sites": {"Y1": {"Vzz_1e21_V_per_m2": 10.0, "asymmetry": 0.47}, "Y2": {"Vzz_1e21_V_per_m2": -5.54, "asymmetry": 0.55}, "Y3": {"Vzz_1e21_V_per_m2": 11.0, "asymmetry": 0.91}, "Y4": {"Vzz_1e21_V_per_m2": -6.53, "asymmetry": 0.75}, "Ga1": {"Vzz_1e21_V_per_m2": 8.19, "asymmetry": 0.96, "Vzz_axis": "at 84° to its shortest bond (to O)", "isotope": "69Ga", "quadrupole_coupling_size_MHz": 33.8, "highest_NQR_line_MHz": 19.4}, "Ga2": {"Vzz_1e21_V_per_m2": 9.43, "asymmetry": 0.38, "Vzz_axis": "at 83° to its shortest bond (to O)", "isotope": "69Ga", "quadrupole_coupling_size_MHz": 39.0, "highest_NQR_line_MHz": 20.0}, "O1": {"Vzz_1e21_V_per_m2": 5.87, "asymmetry": 0.19, "isotope": "17O", "quadrupole_coupling_size_MHz": 3.63, "highest_NQR_line_MHz": 1.08}, "O2": {"Vzz_1e21_V_per_m2": 4.28, "asymmetry": 0.05, "isotope": "17O", "quadrupole_coupling_size_MHz": 2.65, "highest_NQR_line_MHz": 0.795}, "O3": {"Vzz_1e21_V_per_m2": 6.78, "asymmetry": 0.22, "isotope": "17O", "quadrupole_coupling_size_MHz": 4.2, "highest_NQR_line_MHz": 1.25}, "O4": {"Vzz_1e21_V_per_m2": 1.18, "asymmetry": 0.37, "isotope": "17O", "quadrupole_coupling_size_MHz": 0.73, "highest_NQR_line_MHz": 0.213}, "O5": {"Vzz_1e21_V_per_m2": 5.46, "asymmetry": 0.27, "isotope": "17O", "quadrupole_coupling_size_MHz": 3.38, "highest_NQR_line_MHz": 1.0}, "O6": {"Vzz_1e21_V_per_m2": -4.4, "asymmetry": 0.74, "isotope": "17O", "quadrupole_coupling_size_MHz": 2.72, "highest_NQR_line_MHz": 0.752}, "O7": {"Vzz_1e21_V_per_m2": 1.26, "asymmetry": 0.46, "isotope": "17O", "quadrupole_coupling_size_MHz": 0.777, "highest_NQR_line_MHz": 0.225}, "O8": {"Vzz_1e21_V_per_m2": 5.7, "asymmetry": 0.1, "isotope": "17O", "quadrupole_coupling_size_MHz": 3.53, "highest_NQR_line_MHz": 1.06}, "O9": {"Vzz_1e21_V_per_m2": 5.21, "asymmetry": 0.18, "isotope": "17O", "quadrupole_coupling_size_MHz": 3.23, "highest_NQR_line_MHz": 0.962}}}, "structure": {"cell": {"a": 7.359, "b": 10.535, "c": 11.307, "beta": 107.87}, "sites": [["Y", "4e", 0.0841, 0.115, 0.4095], ["Y", "4e", 0.236, 0.6183, 0.7201], ["Y", "4e", 0.2741, 0.1001, 0.7995], ["Y", "4e", 0.4079, 0.6309, 0.058], ["Ga", "4e", 0.0851, 0.6729, 0.3914], ["Ga", "4e", 0.4463, 0.1678, 0.1209], ["O", "4e", 0.0251, 0.5149, 0.3266], ["O", "4e", 0.0351, 0.2345, 0.7478], ["O", "4e", 0.1179, 0.7393, 0.5455], ["O", "4e", 0.1882, 0.0058, 0.6052], ["O", "4e", 0.3136, 0.2356, 0.9719], ["O", "4e", 0.3213, 0.7315, 0.387], ["O", "4e", 0.3342, 0.0009, 0.3915], ["O", "4e", 0.4333, -0.0018, 0.141], ["O", "4e", 0.4783, 0.2467, 0.7688]], "relaxed_in": "r²SCAN", "starting_structure": "a calculated one from the Materials Project"}, "ground_state": {"method": "r²SCAN", "program": "dft", "energy_above_hull_meV_per_atom": 29, "magnetic_order": "none"}, "notes_on_the_results": {"notes": ["By Löwdin's projections, Ga1's p orbital along the axis of Vzz holds 0.41 electrons, and the two across it 0.46 each on average; Ga2's p orbital along the axis of Vzz holds 0.42 electrons, and the two across it 0.46 each on average. These counts move charge from anions to cations, so they compare only between sites with like neighbours, and to about 0.03 electron. In our tests an imbalance of under 0.2 electron followed the gradient poorly.", "Where the asymmetry is near 1, Vzz's sign and axis say little."]}, "run_times": {"this_property": ["r²SCAN single point with electric field gradients (60 atoms, 48 k-points): 41 s on 16 vCPUs (AMD EPYC).", "r²SCAN single point (60 atoms, 48 k-points): 58 s on 16 vCPUs (AMD EPYC).", "Together these used 26 vCPU-minutes."]}}